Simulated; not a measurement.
{"material": "YCu₂ on N-terminated diamond(001)", "family": "contacts to diamond", "design": {"semiconductor": "diamond", "face": "(001)", "contact": "YCu2", "termination": "N"}, "name": "YCu₂ on N-terminated diamond(001)", "semiconductor": "diamond", "semiconductor_face": "(001)", "contact": "YCu2", "contact_structure": "relaxed from COD 2310298", "contact_space_group": "Imma", "spin": "none, so any magnetic order is left out", "terminating_element": "N", "segregated_element": null, "method": "Periodic cells of alternating semiconductor and contact, each with two interfaces and its own orientation of the contact, which takes the strain. The learned potential PET-MAD chose each cell's endings and arrangement. Our DFT code then relaxed all but the semiconductor's middle in r²SCAN (PAW, 480 eV). A barrier joins r²SCAN's Fermi level to the bulk's HSE06 band edges through the electrostatic potential in that middle, with spin–orbit coupling in the valence edge. It and the interface energy are means of the cell's two interfaces. The interface energy is against the bulk semiconductor and the strained contact, whose strain energy is the learned potential's, at the chemical potentials given, which are in the middle of any range that is left free, and against the pure element for any added atoms. That with no reservoir has each cell at the potentials that favour it least, of those that the two crystals allow. A relaxation has settled once its forces are under 0.12 eV/Å and the next step promises under 0.03 eV, or once they are under 0.35 eV/Å and two steps have gained under 0.03 eV.", "check_against_measurements": {"summary": "This method failed its comparison with measurements on such contacts. Against published hole barriers of 38 contacts on bare or terminated diamond, it was 0.62 eV off (root mean square), and 0.31 eV too high on average. The difference between two contacts or terminations was 0.66 eV off, which ties with the 0.67 eV of predicting none. Compounds and interface energies are unchecked. That comparison came before terminated faces were made to keep their order, and a rerun of most of those cases was no better. The calculated gap is 5.30 eV, against a measured 5.47 (as quoted by Baumann and Nemanich, Journal of Applied Physics 83, 2072, 1998). So these values are this method's, and aren't known to be a real contact's.", "properties": {}}, "notes": ["every interface is clean and at 0 K; the search lets the outer 3 to 4 Å of each crystal mix, which for a reactive metal can take up most or all of the contact, as that may be only 11 Å thick", "the search is short and can miss the lowest arrangement, and the barriers have no image lowering or band bending", "the k-mesh is shifted to leave out the zone's centre, so states at a band's very edge aren't sampled; a negative barrier means that the Fermi level lies in the band, and its size is rough", "VASP supplied the band edges' small steps from the k-mesh to the true extrema, and the spin–orbit shift", "each face has one terminating atom for each of its outer atoms, and the search favoured arrangements that keep that layer on it under the contact"], "electron_barrier_eV": 3.32, "hole_barrier_eV": 1.97, "hse06_band_gap_eV": 5.3, "interface_energy_J_per_m2": 1.59, "interface_energy_with_no_reservoir_J_per_m2": 1.76, "values_are": "means over the cells", "cells_without_a_result": 0, "barrier_standard_error_eV": 0.12, "barrier_standard_error_is": "from the 0.17 eV by which such a contact's cells usually scatter", "chemical_potentials_against_the_elements_eV": {"C": 0.0, "Y": -0.39, "Cu": -0.19}, "cells": [{"contact_face": "(101)", "contact_strains_percent": [3.8, -4.6], "area_angstrom2": 57.1, "formula": "C180Cu24N18Y16", "electron_barrier_eV": 3.34, "hole_barrier_eV": 1.96, "interface_energy_J_per_m2": 1.54, "k_mesh": [6, 4, 1], "largest_force_eV_per_angstrom": 0.316, "relaxation_settled": true, "thickest_mixed_layer_angstrom": 0.0, "contact_atoms": 40, "contact_atoms_over_3.6_angstrom_from_the_semiconductors": 32, "structure_from_the_learned_potential": {"lattice_angstrom": [[2.518, 5.035, 0.0], [-10.071, 2.518, 0.0], [0.372, 0.195, 33.194]], "species": ["Cu", "Cu", "Cu", "Cu", "Cu", "Cu", "Cu", "Cu", "Y", "Y", "Y", "Y", "N", "N", "N", "N", "N", "N", "N", "N", "N", "C", "C", "C", "C", "C", "C", "C", "C", "C", "C", "C", "C", "C", "C", "C", "C", "C", "C", "C", "C", "C", "C", "C", "C", "C", "C", "C", "C", "C", "C", "C", "C", "C", "C", "C", "C", "C", "C", "C", "C", "C", "C", "C", "C", "C", "C", "C", "C", "C", "C", "C", "C", "C", "C", "C", "C", "C", "C", "C", "C", "C", "C", "C", "C", "C", "C", "C", "C", "C", "C", "C", "C", "C", "C", "C", "C", "C", "C", "C", "C", "C", "C", "C", "C", "C", "C", "C", "C", "C", "C", "C", "C", "C", "C", "C", "C", "C", "C", "C", "C", "C", "C", "C", "C", "C", "C", "C", "C", "C", "C", "C", "C", "C", "C", "C", "C", "C", "C", "C", "C", "C", "C", "C", "C", "C", "C", "C", "C", "C", "C", "C", "C", "C", "C", "C", "C", "C", "C", "C", "C", "C", "C", "C", "C", "C", "C", "C", "C", "C", "C", "C", "C", "C", "C", "C", "C", "C", "C", "C", "C", "C", "C", "C", "C", "C", "C", "C", "C", "C", "C", "C", "C", "C", "C", "C", "C", "C", "C", "C", "C", "N", "N", "N", "N", "N", "N", "N", "N", "N", "Y", "Y", "Y", "Y", "Cu", "Cu", "Cu", "Cu", "Cu", "Cu", "Cu", "Cu", "Y", "Y", "Y", "Y", "Cu", "Cu", "Cu", "Cu", "Cu", "Cu", "Cu", "Cu", "Y", "Y", "Y", "Y"], "cartesian_positions_angstrom": [[-6.381, 6.922, -13.997], [-1.385, 5.771, -13.928], [-4.813, 3.157, -13.918], [0.223, 1.816, -13.886], [1.68, 3.48, -12.913], [-6.691, 2.071, -12.894], [-3.382, 4.812, -12.904], [-1.699, 0.812, -12.86], [-0.914, 3.685, -11.578], [-9.035, 2.963, -11.326], [-3.914, 2.229, -11.267], [-6.134, 4.88, -11.289], [-2.485, 3.733, -9.768], [-5.082, 6.279, -9.765], [-7.497, 6.34, -9.772], [-7.551, 3.789, -9.748], [-5.004, 3.729, -9.741], [-2.556, 1.229, -9.724], [-2.539, 6.245, -9.709], [-0.059, 1.351, -9.718], [0.04, 3.8, -9.677], [-3.799, 6.278, -8.959], [1.297, 3.787, -8.935], [-3.759, 3.763, -8.917], [-1.285, 1.264, -8.916], [-6.292, 3.757, -8.905], [-6.297, 6.3, -8.899], [-1.241, 3.764, -8.887], [-8.822, 3.81, -8.89], [-3.8, 1.228, -8.874], [-3.785, 5.03, -8.016], [-6.305, 2.502, -8.016], [1.267, 5.036, -8.004], [-6.293, 5.031, -7.999], [-8.796, 5.049, -7.997], [-1.271, 2.512, -7.988], [-8.813, 2.527, -7.994], [-3.778, 2.506, -7.987], [-1.267, 5.016, -7.983], [-5.043, 2.514, -7.118], [-5.04, 5.026, -7.124], [-7.553, 2.518, -7.118], [0.001, 5.024, -7.109], [0.002, 2.514, -7.116], [-2.528, 5.026, -7.113], [-0.0, 0.0, -7.117], [-7.546, 5.035, -7.117], [-2.524, 2.511, -7.103], [-2.526, 6.29, -6.231], [-5.04, 3.774, -6.226], [-5.036, 6.288, -6.233], [-7.552, 3.778, -6.23], [-7.548, 6.29, -6.222], [0.002, 3.766, -6.226], [-2.525, 3.768, -6.22], [0.01, 1.253, -6.226], [-2.515, 1.252, -6.221], [-1.254, 1.257, -5.339], [-1.258, 3.775, -5.336], [-6.288, 6.292, -5.337], [-3.781, 3.78, -5.333], [-8.805, 3.778, -5.333], [1.258, 3.78, -5.338], [-6.299, 3.782, -5.339], [-3.782, 6.299, -5.341], [-3.782, 1.257, -5.34], [-1.257, 2.511, -4.449], [-8.81, 5.04, -4.447], [-6.295, 5.036, -4.446], [1.26, 5.037, -4.449], [-3.779, 2.518, -4.452], [-3.778, 5.042, -4.448], [-1.262, 5.034, -4.446], [-6.295, 2.523, -4.45], [-8.808, 2.515, -4.45], [-7.553, 2.518, -3.561], [-7.553, 5.036, -3.561], [-5.036, 2.518, -3.561], [-5.036, 5.036, -3.561], [-2.518, 2.518, -3.561], [-2.518, 5.036, -3.561], [0.0, 0.0, -3.561], [0.0, 2.518, -3.561], [0.0, 5.036, -3.561], [-7.553, 3.777, -2.67], [-7.553, 6.294, -2.67], [-5.036, 3.777, -2.67], [-5.036, 6.294, -2.67], [-2.518, 3.777, -2.67], [-5.036, 1.259, -2.67], [0.0, 1.259, -2.67], [0.0, 3.777, -2.67], [-2.518, 1.259, -2.67], [-3.777, 6.294, -1.78], [-6.294, 3.777, -1.78], [-3.777, 1.259, -1.78], [-3.777, 3.777, -1.78], [-1.259, 1.259, -1.78], [-1.259, 3.777, -1.78], [-6.294, 6.294, -1.78], [-8.812, 3.777, -1.78], [1.259, 3.777, -1.78], [-6.294, 2.518, -0.89], [-6.294, 5.036, -0.89], [-3.777, 2.518, -0.89], [-3.777, 5.036, -0.89], [-1.259, 2.518, -0.89], [-1.259, 5.036, -0.89], [-8.812, 2.518, -0.89], [1.259, 2.518, -0.89], [1.259, 5.036, -0.89], [-2.518, 5.036, 0.0], [-5.036, 2.518, 0.0], [0.0, 5.036, 0.0], [-2.518, 2.518, 0.0], [0.0, 0.0, 0.0], [0.0, 2.518, 0.0], [-5.036, 5.036, 0.0], [-7.553, 2.518, 0.0], [-7.553, 5.036, 0.0], [-2.518, 6.294, 0.89], [-5.036, 3.777, 0.89], [-2.518, 1.259, 0.89], [-2.518, 3.777, 0.89], [0.0, 1.259, 0.89], [0.0, 3.777, 0.89], [-5.036, 6.294, 0.89], [-7.553, 3.777, 0.89], [-7.553, 6.294, 0.89], [-1.259, 3.777, 1.78], [-3.777, 1.259, 1.78], [1.259, 3.777, 1.78], [-1.259, 1.259, 1.78], [-6.294, 6.294, 1.78], [-8.812, 3.777, 1.78], [-3.777, 3.777, 1.78], [-3.777, 6.294, 1.78], [-6.294, 3.777, 1.78], [-1.259, 5.036, 2.67], [-3.777, 2.518, 2.67], [1.259, 5.036, 2.67], [-1.259, 2.518, 2.67], [-8.812, 2.518, 2.67], [1.259, 2.518, 2.67], [-3.777, 5.036, 2.67], [-6.294, 2.518, 2.67], [-6.294, 5.036, 2.67], [0.0, 2.518, 3.561], [0.0, 5.036, 3.561], [-7.553, 5.036, 3.561], [0.0, 0.0, 3.561], [-5.036, 5.036, 3.561], [-7.553, 2.518, 3.561], [-2.518, 2.518, 3.561], [-2.518, 5.036, 3.561], [-5.036, 2.518, 3.561], [-0.0, 1.259, 4.448], [-5.038, 6.292, 4.457], [-2.509, 1.262, 4.449], [-7.552, 6.296, 4.45], [-2.517, 3.782, 4.45], [-7.555, 3.773, 4.449], [-5.032, 3.777, 4.453], [-5.029, 1.257, 4.447], [0.004, 3.774, 4.449], [-6.299, 6.298, 5.339], [-3.776, 3.774, 5.335], [-3.764, 1.261, 5.334], [-1.252, 1.263, 5.34], [-8.815, 3.776, 5.335], [-6.297, 3.779, 5.336], [-3.773, 6.291, 5.341], [1.26, 3.778, 5.34], [-1.251, 3.782, 5.334], [-6.298, 5.036, 6.229], [-3.776, 2.515, 6.221], [-8.826, 2.516, 6.232], [1.255, 5.044, 6.229], [-1.252, 5.041, 6.231], [-6.3, 2.518, 6.228], [-8.821, 5.031, 6.231], [-3.78, 5.033, 6.232], [-1.262, 2.527, 6.232], [-2.509, 5.042, 7.099], [-7.561, 5.027, 7.106], [-2.525, 2.513, 7.102], [-5.028, 2.511, 7.096], [-7.573, 2.496, 7.113], [2.503, 5.039, 7.112], [-5.048, 5.02, 7.123], [0.003, 2.526, 7.121], [0.009, 5.04, 7.126], [-2.494, 3.792, 7.984], [-7.553, 3.741, 8.004], [-2.536, 6.3, 7.999], [-7.559, 6.288, 8.017], [-0.001, 1.28, 8.022], [-5.009, 3.752, 8.028], [-2.538, 1.267, 8.034], [-5.079, 6.273, 8.05], [0.02, 3.788, 8.061], [-3.82, 6.265, 8.789], [-1.237, 3.808, 8.82], [-6.238, 3.692, 8.832], [-3.738, 3.796, 8.837], [-1.293, 1.31, 8.857], [-8.815, 3.76, 8.869], [1.298, 3.791, 8.884], [-3.811, 1.296, 8.886], [-6.356, 6.253, 8.886], [-0.162, 0.161, 10.409], [-2.377, 2.813, 10.389], [-7.334, 4.598, 10.442], [-5.386, 1.379, 10.691], [-4.6, 4.24, 11.979], [-0.404, 5.267, 12.026], [0.391, 2.971, 12.017], [-5.461, 6.604, 12.029], [-6.524, 3.235, 13.004], [-1.49, 1.889, 13.04], [-2.398, 4.312, 13.047], [-7.47, 5.678, 13.114], [-9.167, 3.342, 14.092], [-4.143, 2.054, 14.12], [0.182, 4.183, 14.572], [-4.862, 5.431, 14.524], [-1.531, 1.903, 15.531], [-6.563, 3.159, 15.511], [-7.49, 5.57, 15.594], [-2.464, 4.319, 15.557], [-3.469, 0.919, 16.756], [-8.51, 2.188, 16.718], [0.636, 2.082, 16.801], [-4.396, 3.333, 16.783], [1.449, 4.844, 17.787], [-3.598, 6.088, 17.742], [-1.791, 3.184, 18.192], [-6.837, 4.413, 18.22]]}, "structure_relaxed_in_r2scan": {"lattice_angstrom": [[2.518, 5.035, 0.0], [-10.071, 2.518, 0.0], [0.393, 0.237, 33.302]], "species": ["Cu", "Cu", "Cu", "Cu", "Cu", "Cu", "Cu", "Cu", "Y", "Y", "Y", "Y", "N", "N", "N", "N", "N", "N", "N", "N", "N", "C", "C", "C", "C", "C", "C", "C", "C", "C", "C", "C", "C", "C", "C", "C", "C", "C", "C", "C", "C", "C", "C", "C", "C", "C", "C", "C", "C", "C", "C", "C", "C", "C", "C", "C", "C", "C", "C", "C", "C", "C", "C", "C", "C", "C", "C", "C", "C", "C", "C", "C", "C", "C", "C", "C", "C", "C", "C", "C", "C", "C", "C", "C", "C", "C", "C", "C", "C", "C", "C", "C", "C", "C", "C", "C", "C", "C", "C", "C", "C", "C", "C", "C", "C", "C", "C", "C", "C", "C", "C", "C", "C", "C", "C", "C", "C", "C", "C", "C", "C", "C", "C", "C", "C", "C", "C", "C", "C", "C", "C", "C", "C", "C", "C", "C", "C", "C", "C", "C", "C", "C", "C", "C", "C", "C", "C", "C", "C", "C", "C", "C", "C", "C", "C", "C", "C", "C", "C", "C", "C", "C", "C", "C", "C", "C", "C", "C", "C", "C", "C", "C", "C", "C", "C", "C", "C", "C", "C", "C", "C", "C", "C", "C", "C", "C", "C", "C", "C", "C", "C", "C", "C", "C", "C", "C", "C", "C", "C", "C", "C", "N", "N", "N", "N", "N", "N", "N", "N", "N", "Y", "Y", "Y", "Y", "Cu", "Cu", "Cu", "Cu", "Cu", "Cu", "Cu", "Cu", "Y", "Y", "Y", "Y", "Cu", "Cu", "Cu", "Cu", "Cu", "Cu", "Cu", "Cu", "Y", "Y", "Y", "Y"], "cartesian_positions_angstrom": [[-6.319, 6.912, -14.013], [-1.351, 5.812, -13.951], [-4.77, 3.25, -13.883], [0.274, 1.888, -13.903], [1.739, 3.533, -12.961], [-6.663, 2.157, -12.894], [-3.342, 4.906, -12.864], [-1.663, 0.924, -12.891], [-0.814, 3.8, -11.723], [-9.058, 2.999, -11.358], [-3.859, 2.299, -11.275], [-6.132, 4.908, -11.324], [-2.49, 3.746, -9.782], [-5.076, 6.302, -9.795], [-7.499, 6.361, -9.792], [-7.551, 3.806, -9.768], [-5.005, 3.739, -9.764], [-2.54, 1.228, -9.731], [-2.512, 6.24, -9.744], [-0.036, 1.36, -9.708], [0.018, 3.806, -9.695], [-3.784, 6.288, -8.985], [1.289, 3.805, -8.96], [-3.755, 3.776, -8.937], [-1.276, 1.277, -8.934], [-6.29, 3.764, -8.93], [-6.287, 6.325, -8.922], [-1.25, 3.775, -8.911], [-8.817, 3.827, -8.904], [-3.788, 1.232, -8.892], [-3.779, 5.04, -8.035], [-6.296, 2.511, -8.039], [1.271, 5.05, -8.023], [-6.29, 5.044, -8.021], [-8.792, 5.068, -8.016], [-1.269, 2.522, -8.002], [-8.805, 2.547, -8.006], [-3.772, 2.516, -8.005], [-1.261, 5.028, -7.994], [-5.038, 2.517, -7.135], [-5.035, 5.037, -7.138], [-7.544, 2.525, -7.135], [0.007, 5.033, -7.125], [0.006, 2.528, -7.13], [-2.521, 5.036, -7.129], [0.004, 0.013, -7.128], [-7.544, 5.046, -7.129], [-2.52, 2.522, -7.117], [-2.521, 6.296, -6.233], [-5.035, 3.779, -6.238], [-5.033, 6.301, -6.239], [-7.552, 3.783, -6.234], [-7.548, 6.302, -6.233], [0.003, 3.778, -6.227], [-2.519, 3.781, -6.227], [0.008, 1.268, -6.23], [-2.519, 1.261, -6.229], [-1.257, 1.263, -5.345], [-1.258, 3.779, -5.338], [-6.292, 6.299, -5.346], [-3.776, 3.783, -5.342], [-8.808, 3.785, -5.339], [1.264, 3.784, -5.343], [-6.293, 3.782, -5.348], [-3.779, 6.299, -5.347], [-3.778, 1.257, -5.34], [-1.259, 2.519, -4.45], [-8.81, 5.044, -4.45], [-6.292, 5.04, -4.453], [1.261, 5.041, -4.451], [-3.778, 2.522, -4.454], [-3.779, 5.044, -4.451], [-1.26, 5.035, -4.448], [-6.294, 2.522, -4.454], [-8.811, 2.522, -4.453], [-7.553, 2.518, -3.561], [-7.553, 5.036, -3.561], [-5.036, 2.518, -3.561], [-5.036, 5.036, -3.561], [-2.518, 2.518, -3.561], [-2.518, 5.036, -3.561], [0.0, 0.0, -3.561], [0.0, 2.518, -3.561], [0.0, 5.036, -3.561], [-7.553, 3.777, -2.67], [-7.553, 6.294, -2.67], [-5.036, 3.777, -2.67], [-5.036, 6.294, -2.67], [-2.518, 3.777, -2.67], [-5.036, 1.259, -2.67], [0.0, 1.259, -2.67], [0.0, 3.777, -2.67], [-2.518, 1.259, -2.67], [-3.777, 6.294, -1.78], [-6.294, 3.777, -1.78], [-3.777, 1.259, -1.78], [-3.777, 3.777, -1.78], [-1.259, 1.259, -1.78], [-1.259, 3.777, -1.78], [-6.294, 6.294, -1.78], [-8.812, 3.777, -1.78], [1.259, 3.777, -1.78], [-6.294, 2.518, -0.89], [-6.294, 5.036, -0.89], [-3.777, 2.518, -0.89], [-3.777, 5.036, -0.89], [-1.259, 2.518, -0.89], [-1.259, 5.036, -0.89], [-8.812, 2.518, -0.89], [1.259, 2.518, -0.89], [1.259, 5.036, -0.89], [-2.518, 5.036, 0.0], [-5.036, 2.518, 0.0], [0.0, 5.036, 0.0], [-2.518, 2.518, 0.0], [0.0, 0.0, 0.0], [0.0, 2.518, 0.0], [-5.036, 5.036, 0.0], [-7.553, 2.518, 0.0], [-7.553, 5.036, 0.0], [-2.518, 6.294, 0.89], [-5.036, 3.777, 0.89], [-2.518, 1.259, 0.89], [-2.518, 3.777, 0.89], [0.0, 1.259, 0.89], [0.0, 3.777, 0.89], [-5.036, 6.294, 0.89], [-7.553, 3.777, 0.89], [-7.553, 6.294, 0.89], [-1.259, 3.777, 1.78], [-3.777, 1.259, 1.78], [1.259, 3.777, 1.78], [-1.259, 1.259, 1.78], [-6.294, 6.294, 1.78], [-8.812, 3.777, 1.78], [-3.777, 3.777, 1.78], [-3.777, 6.294, 1.78], [-6.294, 3.777, 1.78], [-1.259, 5.036, 2.67], [-3.777, 2.518, 2.67], [1.259, 5.036, 2.67], [-1.259, 2.518, 2.67], [-8.812, 2.518, 2.67], [1.259, 2.518, 2.67], [-3.777, 5.036, 2.67], [-6.294, 2.518, 2.67], [-6.294, 5.036, 2.67], [0.0, 2.518, 3.561], [0.0, 5.036, 3.561], [-7.553, 5.036, 3.561], [0.0, 0.0, 3.561], [-5.036, 5.036, 3.561], [-7.553, 2.518, 3.561], [-2.518, 2.518, 3.561], [-2.518, 5.036, 3.561], [-5.036, 2.518, 3.561], [0.0, 1.256, 4.453], [-5.035, 6.294, 4.454], [-2.511, 1.264, 4.45], [-7.553, 6.294, 4.452], [-2.511, 3.778, 4.453], [-7.558, 3.775, 4.452], [-5.033, 3.776, 4.45], [-5.034, 1.257, 4.45], [0.008, 3.777, 4.454], [-6.297, 6.293, 5.342], [-3.774, 3.778, 5.336], [-3.768, 1.257, 5.336], [-1.255, 1.26, 5.348], [-8.816, 3.776, 5.343], [-6.298, 3.772, 5.337], [-3.776, 6.291, 5.341], [1.263, 3.778, 5.35], [-1.25, 3.781, 5.346], [-6.287, 5.027, 6.233], [-3.77, 2.517, 6.228], [-8.815, 2.515, 6.239], [1.267, 5.039, 6.248], [-1.243, 5.041, 6.241], [-6.296, 2.51, 6.237], [-8.808, 5.033, 6.242], [-3.779, 5.038, 6.237], [-1.248, 2.522, 6.245], [-2.506, 5.046, 7.098], [-7.546, 5.016, 7.111], [-2.515, 2.524, 7.114], [-5.024, 2.521, 7.112], [-7.566, 2.489, 7.129], [2.521, 5.037, 7.131], [-5.041, 5.026, 7.131], [0.014, 2.535, 7.144], [0.012, 5.04, 7.144], [-2.501, 3.81, 8.0], [-7.545, 3.738, 8.01], [-2.52, 6.3, 8.018], [-7.554, 6.272, 8.029], [0.008, 1.284, 8.035], [-5.012, 3.768, 8.043], [-2.527, 1.264, 8.048], [-5.053, 6.268, 8.071], [0.016, 3.792, 8.091], [-3.785, 6.27, 8.808], [-1.257, 3.837, 8.849], [-6.254, 3.683, 8.816], [-3.748, 3.822, 8.84], [-1.275, 1.314, 8.873], [-8.807, 3.755, 8.88], [1.307, 3.773, 8.905], [-3.797, 1.297, 8.89], [-6.34, 6.237, 8.898], [-0.156, 0.138, 10.432], [-2.43, 2.746, 10.383], [-7.303, 4.566, 10.464], [-5.478, 1.247, 10.835], [-4.631, 4.117, 11.998], [-0.435, 5.168, 11.97], [0.367, 2.879, 12.002], [-5.515, 6.542, 12.072], [-6.57, 3.154, 13.011], [-1.528, 1.787, 12.992], [-2.429, 4.262, 13.059], [-7.532, 5.68, 13.119], [-9.198, 3.329, 14.158], [-4.151, 2.026, 14.182], [0.157, 4.162, 14.525], [-4.884, 5.398, 14.53], [-1.527, 1.894, 15.529], [-6.554, 3.13, 15.542], [-7.516, 5.604, 15.606], [-2.477, 4.345, 15.582], [-3.431, 0.921, 16.827], [-8.463, 2.179, 16.802], [0.646, 2.135, 16.869], [-4.379, 3.373, 16.882], [1.495, 4.905, 17.879], [-3.547, 6.142, 17.884], [-1.755, 3.243, 18.229], [-6.779, 4.458, 18.252]]}}, {"contact_face": "(110)", "contact_strains_percent": [4.4, -6.5], "area_angstrom2": 57.1, "formula": "C180Cu28N18Y16", "electron_barrier_eV": 3.31, "hole_barrier_eV": 1.98, "interface_energy_J_per_m2": 1.64, "k_mesh": [4, 4, 1], "largest_force_eV_per_angstrom": 0.321, "relaxation_settled": true, "thickest_mixed_layer_angstrom": 0.0, "contact_atoms": 44, "contact_atoms_over_3.6_angstrom_from_the_semiconductors": 32, "structure_from_the_learned_potential": {"lattice_angstrom": [[7.553, 0.0, 0.0], [0.0, 7.553, 0.0], [0.757, -2.85, 33.68]], "species": ["Cu", "Cu", "Cu", "Cu", "Cu", "Cu", "Y", "Cu", "Cu", "Y", "Y", "Y", "N", "N", "N", "N", "N", "N", "N", "N", "N", "C", "C", "C", "C", "C", "C", "C", "C", "C", "C", "C", "C", "C", "C", "C", "C", "C", "C", "C", "C", "C", "C", "C", "C", "C", "C", "C", "C", "C", "C", "C", "C", "C", "C", "C", "C", "C", "C", "C", "C", "C", "C", "C", "C", "C", "C", "C", "C", "C", "C", "C", "C", "C", "C", "C", "C", "C", "C", "C", "C", "C", "C", "C", "C", "C", "C", "C", "C", "C", "C", "C", "C", "C", "C", "C", "C", "C", "C", "C", "C", "C", "C", "C", "C", "C", "C", "C", "C", "C", "C", "C", "C", "C", "C", "C", "C", "C", "C", "C", "C", "C", "C", "C", "C", "C", "C", "C", "C", "C", "C", "C", "C", "C", "C", "C", "C", "C", "C", "C", "C", "C", "C", "C", "C", "C", "C", "C", "C", "C", "C", "C", "C", "C", "C", "C", "C", "C", "C", "C", "C", "C", "C", "C", "C", "C", "C", "C", "C", "C", "C", "C", "C", "C", "C", "C", "C", "C", "C", "C", "C", "C", "C", "C", "C", "C", "C", "C", "C", "C", "C", "C", "C", "C", "C", "C", "C", "C", "C", "C", "C", "N", "N", "N", "N", "N", "N", "N", "N", "N", "Y", "Y", "Y", "Y", "Cu", "Cu", "Cu", "Cu", "Cu", "Cu", "Cu", "Cu", "Y", "Y", "Cu", "Cu", "Cu", "Cu", "Y", "Y", "Cu", "Cu", "Cu", "Cu", "Y", "Y", "Cu", "Cu", "Cu", "Cu", "Y", "Y"], "cartesian_positions_angstrom": [[-0.116, 2.071, -13.738], [5.268, 1.006, -13.62], [1.199, 6.301, -13.565], [3.552, 5.628, -13.493], [1.628, 3.747, -13.59], [4.033, 3.189, -13.004], [6.955, 7.304, -11.646], [2.182, 2.342, -11.467], [4.921, 5.052, -11.392], [3.699, 0.05, -11.24], [6.26, 2.702, -11.221], [1.437, 4.961, -11.157], [7.5, 1.241, -9.782], [5.056, 6.308, -9.782], [2.478, 1.261, -9.763], [5.041, 1.291, -9.764], [0.04, 6.285, -9.729], [5.034, 3.802, -9.728], [2.517, 3.742, -9.71], [2.535, 6.296, -9.712], [0.018, 3.782, -9.713], [1.228, 1.26, -8.957], [6.311, 6.29, -8.93], [3.781, 3.776, -8.922], [3.771, 1.282, -8.92], [6.284, 1.264, -8.904], [3.78, 6.287, -8.903], [1.27, 6.304, -8.883], [6.301, 3.8, -8.878], [1.254, 3.756, -8.868], [6.29, 7.553, -8.011], [3.783, 2.524, -8.009], [3.782, 0.008, -8.009], [1.261, 0.014, -8.013], [3.78, 5.033, -8.003], [6.303, 5.05, -7.998], [1.251, 2.499, -7.999], [6.286, 2.519, -7.987], [1.275, 5.038, -7.978], [5.035, 0.0, -7.121], [2.52, 0.011, -7.126], [5.037, 5.04, -7.122], [-0.005, 2.516, -7.117], [5.034, 2.518, -7.11], [0.002, 7.554, -7.132], [2.517, 2.51, -7.124], [0.01, 5.046, -7.114], [2.528, 5.036, -7.104], [5.037, 6.293, -6.226], [7.554, 1.26, -6.231], [2.52, 3.772, -6.222], [5.051, 3.782, -6.224], [5.044, 1.257, -6.226], [0.005, 6.3, -6.23], [2.516, 6.303, -6.225], [2.519, 1.26, -6.225], [7.548, 3.78, -6.225], [3.783, 1.257, -5.339], [6.302, 6.298, -5.341], [3.777, 6.297, -5.341], [1.255, 1.26, -5.341], [3.786, 3.775, -5.341], [6.298, 1.26, -5.339], [1.256, 3.774, -5.343], [6.301, 3.777, -5.329], [1.256, 6.298, -5.336], [3.775, -0.002, -4.452], [6.29, 2.517, -4.448], [1.26, 0.002, -4.451], [3.776, 5.038, -4.455], [6.293, 5.039, -4.448], [1.263, 2.517, -4.453], [1.261, 5.035, -4.452], [3.778, 2.519, -4.451], [6.295, 7.555, -4.448], [0.0, 0.0, -3.561], [0.0, 2.518, -3.561], [0.0, 5.036, -3.561], [2.518, 0.0, -3.561], [2.518, 2.518, -3.561], [2.518, 5.036, -3.561], [5.036, 0.0, -3.561], [5.036, 2.518, -3.561], [5.036, 5.036, -3.561], [0.0, 1.259, -2.67], [0.0, 3.777, -2.67], [0.0, 6.294, -2.67], [2.518, 1.259, -2.67], [2.518, 3.777, -2.67], [2.518, 6.294, -2.67], [5.036, 1.259, -2.67], [5.036, 3.777, -2.67], [5.036, 6.294, -2.67], [1.259, 6.294, -1.78], [1.259, 1.259, -1.78], [1.259, 3.777, -1.78], [3.777, 6.294, -1.78], [3.777, 1.259, -1.78], [3.777, 3.777, -1.78], [6.294, 6.294, -1.78], [6.294, 1.259, -1.78], [6.294, 3.777, -1.78], [1.259, 7.553, -0.89], [1.259, 2.518, -0.89], [1.259, 5.036, -0.89], [3.777, 7.553, -0.89], [3.777, 2.518, -0.89], [3.777, 5.036, -0.89], [6.294, 7.553, -0.89], [6.294, 2.518, -0.89], [6.294, 5.036, -0.89], [2.518, 5.036, 0.0], [2.518, 0.0, 0.0], [2.518, 2.518, 0.0], [5.036, 5.036, 0.0], [5.036, 0.0, 0.0], [5.036, 2.518, 0.0], [7.553, 5.036, 0.0], [7.553, 0.0, 0.0], [7.553, 2.518, 0.0], [2.518, 6.294, 0.89], [2.518, 1.259, 0.89], [2.518, 3.777, 0.89], [5.036, 6.294, 0.89], [5.036, 1.259, 0.89], [5.036, 3.777, 0.89], [7.553, 6.294, 0.89], [7.553, 1.259, 0.89], [7.553, 3.777, 0.89], [3.777, 3.777, 1.78], [3.777, 6.294, 1.78], [3.777, 1.259, 1.78], [6.294, 3.777, 1.78], [6.294, 6.294, 1.78], [6.294, 1.259, 1.78], [1.259, 3.777, 1.78], [1.259, 6.294, 1.78], [1.259, 1.259, 1.78], [3.777, 5.036, 2.67], [3.777, 7.553, 2.67], [3.777, 2.518, 2.67], [6.294, 5.036, 2.67], [6.294, 7.553, 2.67], [6.294, 2.518, 2.67], [1.259, 5.036, 2.67], [1.259, 7.553, 2.67], [1.259, 2.518, 2.67], [5.036, 2.518, 3.561], [5.036, 5.036, 3.561], [5.036, 0.0, 3.561], [7.553, 2.518, 3.561], [7.553, 5.036, 3.561], [7.553, 0.0, 3.561], [2.518, 2.518, 3.561], [2.518, 5.036, 3.561], [2.518, 0.0, 3.561], [-0.005, 3.776, 4.448], [5.035, 6.295, 4.447], [5.036, 1.258, 4.452], [5.029, 3.778, 4.445], [-0.003, 1.258, 4.449], [2.518, 6.296, 4.447], [-0.007, 6.296, 4.45], [2.518, 3.777, 4.449], [2.52, 1.258, 4.448], [6.29, 3.775, 5.332], [3.772, 3.778, 5.334], [3.774, 1.262, 5.338], [3.775, 6.294, 5.335], [6.293, 6.298, 5.34], [6.295, 1.258, 5.341], [1.256, 6.292, 5.329], [1.258, 1.263, 5.333], [1.257, 3.786, 5.33], [6.302, 5.035, 6.219], [3.778, 5.037, 6.221], [3.764, 2.518, 6.228], [1.256, 2.525, 6.219], [3.771, 7.554, 6.228], [6.295, 0.006, 6.236], [6.296, 2.513, 6.226], [1.258, 7.552, 6.22], [1.261, 5.039, 6.226], [5.047, 5.035, 7.085], [7.56, 5.036, 7.115], [0.008, 2.524, 7.112], [2.502, 2.522, 7.112], [5.02, 2.502, 7.1], [2.52, 5.043, 7.107], [5.028, 0.008, 7.114], [2.507, 7.552, 7.114], [0.011, 7.562, 7.12], [5.045, 3.756, 7.979], [5.06, 6.295, 7.989], [2.522, 3.802, 8.002], [2.515, 1.258, 8.019], [7.549, 3.774, 8.024], [2.539, 6.281, 8.02], [0.008, 6.291, 8.027], [7.534, 1.285, 8.028], [5.01, 1.267, 8.055], [6.3, 3.766, 8.791], [3.85, 6.256, 8.816], [3.795, 3.776, 8.83], [6.313, 6.298, 8.84], [6.249, 1.294, 8.832], [1.248, 3.798, 8.845], [3.722, 1.246, 8.885], [1.269, 1.293, 8.899], [1.267, 6.298, 8.904], [5.256, 4.874, 10.349], [7.276, 0.201, 10.407], [2.475, 2.749, 10.384], [2.905, 7.25, 10.47], [0.996, 5.046, 10.515], [5.404, 2.104, 11.464], [4.899, 7.028, 12.375], [0.157, 3.361, 12.322], [7.278, 5.819, 12.632], [3.565, 1.624, 12.901], [1.471, 0.336, 12.924], [5.406, 3.995, 13.091], [2.52, 4.967, 13.384], [6.421, 1.246, 13.883], [1.643, 2.394, 14.282], [5.525, 6.037, 14.462], [0.52, 6.69, 14.868], [4.133, 2.98, 14.908], [7.113, 4.032, 15.647], [3.257, 0.184, 15.485], [4.165, 5.074, 16.251], [0.421, 1.382, 16.237], [5.51, 1.975, 16.733], [1.733, 5.599, 16.691], [2.613, 2.943, 17.407], [6.389, 6.803, 17.346], [1.624, 0.202, 17.91], [5.403, 4.077, 18.208], [0.376, 4.668, 18.655], [4.184, 0.855, 18.378], [7.022, 2.004, 19.401], [3.254, 5.812, 19.273]]}, "structure_relaxed_in_r2scan": {"lattice_angstrom": [[7.553, 0.0, 0.0], [0.0, 7.553, 0.0], [0.86, -2.882, 33.715]], "species": ["Cu", "Cu", "Cu", "Cu", "Cu", "Cu", "Y", "Cu", "Cu", "Y", "Y", "Y", "N", "N", "N", "N", "N", "N", "N", "N", "N", "C", "C", "C", "C", "C", "C", "C", "C", "C", "C", "C", "C", "C", "C", "C", "C", "C", "C", "C", "C", "C", "C", "C", "C", "C", "C", "C", "C", "C", "C", "C", "C", "C", "C", "C", "C", "C", "C", "C", "C", "C", "C", "C", "C", "C", "C", "C", "C", "C", "C", "C", "C", "C", "C", "C", "C", "C", "C", "C", "C", "C", "C", "C", "C", "C", "C", "C", "C", "C", "C", "C", "C", "C", "C", "C", "C", "C", "C", "C", "C", "C", "C", "C", "C", "C", "C", "C", "C", "C", "C", "C", "C", "C", "C", "C", "C", "C", "C", "C", "C", "C", "C", "C", "C", "C", "C", "C", "C", "C", "C", "C", "C", "C", "C", "C", "C", "C", "C", "C", "C", "C", "C", "C", "C", "C", "C", "C", "C", "C", "C", "C", "C", "C", "C", "C", "C", "C", "C", "C", "C", "C", "C", "C", "C", "C", "C", "C", "C", "C", "C", "C", "C", "C", "C", "C", "C", "C", "C", "C", "C", "C", "C", "C", "C", "C", "C", "C", "C", "C", "C", "C", "C", "C", "C", "C", "C", "C", "C", "C", "C", "N", "N", "N", "N", "N", "N", "N", "N", "N", "Y", "Y", "Y", "Y", "Cu", "Cu", "Cu", "Cu", "Cu", "Cu", "Cu", "Cu", "Y", "Y", "Cu", "Cu", "Cu", "Cu", "Y", "Y", "Cu", "Cu", "Cu", "Cu", "Y", "Y", "Cu", "Cu", "Cu", "Cu", "Y", "Y"], "cartesian_positions_angstrom": [[-0.165, 2.163, -13.757], [5.265, 1.001, -13.62], [1.228, 6.263, -13.605], [3.558, 5.643, -13.504], [1.63, 3.764, -13.558], [4.096, 3.212, -13.102], [7.138, 7.388, -11.704], [2.369, 2.411, -11.438], [4.882, 5.038, -11.393], [3.719, 0.029, -11.262], [6.213, 2.694, -11.206], [1.409, 4.936, -11.146], [7.513, 1.252, -9.792], [5.024, 6.307, -9.787], [2.518, 1.253, -9.769], [5.043, 1.285, -9.765], [0.018, 6.292, -9.756], [5.035, 3.806, -9.726], [2.517, 3.726, -9.724], [2.52, 6.284, -9.733], [0.012, 3.777, -9.718], [1.242, 1.256, -8.969], [6.295, 6.284, -8.946], [3.775, 3.769, -8.925], [3.778, 1.282, -8.922], [6.287, 1.245, -8.917], [3.775, 6.28, -8.912], [1.255, 6.308, -8.905], [6.299, 3.805, -8.883], [1.254, 3.749, -8.877], [6.293, 7.541, -8.024], [3.783, 2.52, -8.012], [3.783, 0.003, -8.017], [1.248, 0.011, -8.028], [3.778, 5.026, -8.014], [6.288, 5.049, -8.004], [1.252, 2.496, -8.013], [6.29, 2.516, -8.005], [1.261, 5.04, -7.995], [5.038, -0.0, -7.13], [2.516, 0.005, -7.142], [5.028, 5.04, -7.119], [-0.006, 2.506, -7.127], [5.037, 2.517, -7.119], [-0.003, 7.555, -7.132], [2.517, 2.506, -7.129], [-0.002, 5.038, -7.119], [2.521, 5.033, -7.125], [5.032, 6.298, -6.228], [7.551, 1.255, -6.227], [2.514, 3.771, -6.235], [5.041, 3.778, -6.226], [5.037, 1.256, -6.229], [0.004, 6.297, -6.233], [2.515, 6.298, -6.238], [2.518, 1.253, -6.232], [7.558, 3.77, -6.23], [3.778, 1.256, -5.34], [6.298, 6.294, -5.345], [3.772, 6.291, -5.343], [1.259, 1.254, -5.34], [3.774, 3.774, -5.347], [6.293, 1.258, -5.34], [1.262, 3.775, -5.339], [6.301, 3.778, -5.341], [1.259, 6.293, -5.343], [3.776, -0.005, -4.453], [6.292, 2.519, -4.452], [1.26, -0.004, -4.451], [3.775, 5.032, -4.453], [6.294, 5.036, -4.451], [1.261, 2.514, -4.452], [1.259, 5.034, -4.451], [3.777, 2.518, -4.452], [6.294, 7.552, -4.452], [0.0, 0.0, -3.561], [0.0, 2.518, -3.561], [0.0, 5.036, -3.561], [2.518, 0.0, -3.561], [2.518, 2.518, -3.561], [2.518, 5.036, -3.561], [5.036, 0.0, -3.561], [5.036, 2.518, -3.561], [5.036, 5.036, -3.561], [0.0, 1.259, -2.67], [0.0, 3.777, -2.67], [0.0, 6.294, -2.67], [2.518, 1.259, -2.67], [2.518, 3.777, -2.67], [2.518, 6.294, -2.67], [5.036, 1.259, -2.67], [5.036, 3.777, -2.67], [5.036, 6.294, -2.67], [1.259, 6.294, -1.78], [1.259, 1.259, -1.78], [1.259, 3.777, -1.78], [3.777, 6.294, -1.78], [3.777, 1.259, -1.78], [3.777, 3.777, -1.78], [6.294, 6.294, -1.78], [6.294, 1.259, -1.78], [6.294, 3.777, -1.78], [1.259, 7.553, -0.89], [1.259, 2.518, -0.89], [1.259, 5.036, -0.89], [3.777, 7.553, -0.89], [3.777, 2.518, -0.89], [3.777, 5.036, -0.89], [6.294, 7.553, -0.89], [6.294, 2.518, -0.89], [6.294, 5.036, -0.89], [2.518, 5.036, 0.0], [2.518, 0.0, 0.0], [2.518, 2.518, 0.0], [5.036, 5.036, 0.0], [5.036, 0.0, 0.0], [5.036, 2.518, 0.0], [7.553, 5.036, 0.0], [7.553, 0.0, 0.0], [7.553, 2.518, 0.0], [2.518, 6.294, 0.89], [2.518, 1.259, 0.89], [2.518, 3.777, 0.89], [5.036, 6.294, 0.89], [5.036, 1.259, 0.89], [5.036, 3.777, 0.89], [7.553, 6.294, 0.89], [7.553, 1.259, 0.89], [7.553, 3.777, 0.89], [3.777, 3.777, 1.78], [3.777, 6.294, 1.78], [3.777, 1.259, 1.78], [6.294, 3.777, 1.78], [6.294, 6.294, 1.78], [6.294, 1.259, 1.78], [1.259, 3.777, 1.78], [1.259, 6.294, 1.78], [1.259, 1.259, 1.78], [3.777, 5.036, 2.67], [3.777, 7.553, 2.67], [3.777, 2.518, 2.67], [6.294, 5.036, 2.67], [6.294, 7.553, 2.67], [6.294, 2.518, 2.67], [1.259, 5.036, 2.67], [1.259, 7.553, 2.67], [1.259, 2.518, 2.67], [5.036, 2.518, 3.561], [5.036, 5.036, 3.561], [5.036, 0.0, 3.561], [7.553, 2.518, 3.561], [7.553, 5.036, 3.561], [7.553, 0.0, 3.561], [2.518, 2.518, 3.561], [2.518, 5.036, 3.561], [2.518, 0.0, 3.561], [-0.0, 3.775, 4.452], [5.037, 6.296, 4.452], [5.036, 1.258, 4.452], [5.032, 3.776, 4.453], [0.003, 1.258, 4.453], [2.517, 6.295, 4.453], [0.003, 6.297, 4.454], [2.518, 3.778, 4.448], [2.521, 1.256, 4.45], [6.294, 3.774, 5.34], [3.772, 3.773, 5.339], [3.776, 1.262, 5.341], [3.778, 6.301, 5.34], [6.297, 6.296, 5.343], [6.297, 1.258, 5.342], [1.259, 6.289, 5.346], [1.264, 1.254, 5.34], [1.261, 3.777, 5.338], [6.303, 5.034, 6.23], [3.78, 5.04, 6.224], [3.769, 2.515, 6.236], [1.258, 2.515, 6.231], [3.775, 7.558, 6.24], [6.299, 0.006, 6.243], [6.297, 2.512, 6.237], [1.255, 7.548, 6.239], [1.263, 5.032, 6.239], [5.045, 5.036, 7.094], [7.56, 5.034, 7.125], [0.009, 2.519, 7.123], [2.509, 2.519, 7.119], [5.021, 2.507, 7.113], [2.525, 5.033, 7.119], [5.033, 0.009, 7.128], [2.511, 7.542, 7.128], [0.006, 7.556, 7.136], [5.042, 3.756, 7.995], [5.048, 6.297, 8.005], [2.524, 3.798, 8.009], [2.508, 1.25, 8.027], [7.549, 3.771, 8.031], [2.53, 6.27, 8.03], [0.003, 6.285, 8.045], [7.535, 1.283, 8.04], [5.013, 1.268, 8.063], [6.302, 3.744, 8.799], [3.838, 6.25, 8.832], [3.796, 3.763, 8.851], [6.299, 6.293, 8.858], [6.261, 1.297, 8.838], [1.25, 3.805, 8.846], [3.721, 1.241, 8.896], [1.262, 1.286, 8.908], [1.255, 6.317, 8.914], [5.266, 4.845, 10.359], [7.23, 0.198, 10.435], [2.432, 2.741, 10.366], [2.939, 7.245, 10.492], [0.957, 5.04, 10.529], [5.364, 2.088, 11.506], [4.845, 6.96, 12.435], [0.125, 3.404, 12.358], [7.257, 5.838, 12.64], [3.524, 1.586, 12.897], [1.442, 0.295, 12.926], [5.342, 4.016, 13.072], [2.468, 4.953, 13.431], [6.378, 1.24, 13.877], [1.609, 2.361, 14.235], [5.522, 6.03, 14.5], [0.476, 6.69, 14.873], [4.121, 2.964, 14.884], [7.096, 4.028, 15.655], [3.256, 0.172, 15.505], [4.207, 5.08, 16.276], [0.442, 1.376, 16.239], [5.501, 1.984, 16.718], [1.717, 5.643, 16.696], [2.626, 3.004, 17.365], [6.409, 6.835, 17.387], [1.691, 0.274, 17.952], [5.441, 4.106, 18.227], [0.495, 4.719, 18.695], [4.201, 0.921, 18.392], [7.111, 2.086, 19.374], [3.3, 5.817, 19.312]]}}], "notes_on_the_results": {"notes": ["the search could add or remove atoms at the chemical potentials given, as if from a reservoir, and the interface energy includes what that gained; had the two crystals been their only source, with pure elements left over, the same cells would give 1.76 J/m², or less if those elements reacted in turn"]}, "run_times": ["structure search with the learned potential PET-MAD, 2 runs (238 to 242 atoms): 1,470 to 1,704 s each on 16 vCPUs (AMD EPYC).", "r²SCAN relaxation in our DFT code, 2 runs (238 to 242 atoms): 301 to 513 s each on 16 vCPUs (Intel Xeon).", "r²SCAN single point in our DFT code, 2 runs (238 to 242 atoms): 1,120 to 1,862 s each on 16 vCPUs (Intel Xeon)."]}